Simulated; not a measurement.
{"material": "amorphous SiO₂/largely crystalline HfO₂ with an oxide layer of 75% Sc and 25% La", "family": "dipole layers between amorphous silica and largely crystalline hafnia", "design": {"dopant": "La", "codopant": "Sc", "share": 75}, "added_cations_1e14_per_cm2": {"La": 1.81, "Sc": 5.44}, "method": "Learned potentials made this structure. NEP89 quenched the two films, and PET-MAD relaxed them, and then, with every mass set to 25 u, melted the middle of the stack at 5000 K, held it at 3200 K for 4.5 ps, cooled it to 1400 K in 9 ps and then to 100 K, and relaxed it. r²SCAN at 500 eV (PAW, Γ point, dipole correction) then relaxed it for up to 12 steps, towards 0.12 eV/Å. Atoms tagged 0 stayed where the potentials put them, and those tagged 2 moved as one body. The undoped stacks' and crystalline oxides' values were calculated beforehand in the DFT code, with the same PAW files. A threshold shift is the vacuum step of a blank, which is the same stack with a layer of HfO₂, less this stack's.", "check_against_measurements": "This method missed its check: for six elements, differences between mean shifts were 0.32 V off, where 0.25 was allowed and predicting no change gives 0.44. That supports a large change's direction, and not its size. The other quantities are unchecked. Measured with Sc alone, in other stacks: −0.05 V for a whole film of its oxide, with fixed charge taken out (Adachi et al., ECS Transactions 11(4), 157, 2007).", "limits": "There is no silicon channel, gate metal or fixed charge, and the layer was put at the interface by hand. The potentials have no explicit long-range electrostatics. PET-MAD's energies favour large dipoles more than r²SCAN's do, so it probably exaggerates differences between layers. The slab's free faces can set its gap. The melt's height is fixed by an assumed volume for each oxide, which the added thickness mostly repeats.", "note": "This is one small glass. Its step scatters from glass to glass by 0.6 to 1.2 V, depending on the layer, so only the mean of many is a prediction. A state's shares are as the DFT code divides it among the atoms, and another division would give other shares.", "zero_of_the_shifts": "The blank only adds HfO₂ to HfO₂, which should shift nothing, yet its vacuum step lies 0.26 ± 0.05 V from that of the stack with no layer, for an unknown cause. So the zero of these shifts is unsure by about that much, and those from the blank were mostly more negative than the measured ones.", "threshold_shift_of_all_cells_V": {"mean": -0.344, "standard_error": 0.061, "cells": 128, "mean_from_the_stack_with_no_layer": -0.079}, "r2SCAN": {"vacuum_step_hafnia_less_silica_eV": -1.973, "slab_gap_eV": 3.728, "highest_filled_state_shares": {"O": 0.93, "Si": 0.01, "Hf": 0.02, "Sc": 0.03, "La": 0.0}, "lowest_empty_state_shares": {"O": 0.33, "Si": 0.01, "Hf": 0.29, "Sc": 0.34, "La": 0.02}, "threshold_shift_V": 0.328, "largest_force_left_eV_per_angstrom": 0.099, "dopants": {"La": {"effective_coordination_number": 6.48, "oxygen_bond_angstrom": 2.538, "share_of_its_oxygens_on_Si": 0.5, "share_of_its_oxygens_on_Hf": 0.56}, "Sc": {"effective_coordination_number": 4.65, "oxygen_bond_angstrom": 2.059, "share_of_its_oxygens_on_Si": 0.37, "share_of_its_oxygens_on_Hf": 0.78}}, "Si_O_Si_bridges": 41, "oxygens_on_one_Si": 14, "O_O_bonds": 0}, "structure_from_the_learned_potentials": {"cell_angstrom": [10.5, 10.5, 29.0], "elements": "O Si Si O O Si Si O O Si O O Si O O O O O Si O O O O O O O O O Si O O Si O O O Si Si O O O Si O O O Si O O Si O O Si Si Si O Si O O O O Si O O Si Si Si O Si Si O O O O O O Hf O Hf Hf O O O O Hf Hf O Hf O O O O O O Hf Hf O O Hf Hf O O Hf O O Hf Hf O O O O Hf Hf O O Hf O O Hf O O O O O Hf O O Hf O Hf O Hf O O O O Hf O O O Hf O O O O Hf O O Sc O La O O Sc O O La Sc O O Sc Sc O O Sc O", "tags": "01110100000101101000111101010101000000001111011110100011100101011101100111221122212122111222121122112212222111121121112212121211122222121122112111111111111111111111", "positions_angstrom": [[0.079, 10.281, 7.64], [7.664, 3.786, 15.374], [7.488, 5.677, 10.765], [0.791, 3.805, 9.765], [1.404, 2.57, 7.436], [6.893, 3.288, 9.128], [5.028, 10.358, 7.004], [2.867, 2.865, 5.326], [10.083, 4.404, 7.66], [9.795, 4.608, 6.048], [2.537, 8.238, 8.408], [8.204, 2.668, 9.955], [1.362, 2.436, 5.815], [8.847, 8.882, 11.939], [3.946, 0.523, 10.56], [9.0, 10.304, 5.481], [8.64, 6.777, 10.364], [5.268, 10.115, 8.583], [1.043, 3.939, 8.236], [8.203, 4.44, 5.697], [8.529, 9.279, 9.285], [6.108, 6.512, 11.169], [0.259, 2.581, 11.695], [0.245, 8.572, 10.113], [4.459, 1.349, 6.701], [8.756, 1.486, 12.34], [0.972, 0.906, 5.424], [4.461, 8.314, 10.236], [0.024, 10.211, 6.002], [1.62, 4.784, 12.048], [4.045, 9.175, 6.471], [4.413, 2.057, 10.89], [6.815, 3.069, 7.48], [0.403, 8.743, 5.481], [2.076, 5.134, 7.841], [9.358, 0.05, 8.692], [3.682, 5.298, 8.063], [0.218, 3.483, 5.288], [10.279, 6.094, 5.598], [7.656, 1.917, 5.361], [4.616, 6.766, 10.629], [7.688, 7.99, 16.38], [7.249, 3.366, 16.9], [2.976, 2.869, 10.808], [0.621, 7.326, 6.221], [4.168, 5.585, 9.584], [4.909, 2.135, 12.415], [5.004, 9.843, 10.138], [6.25, 10.096, 11.103], [2.228, 7.192, 6.011], [2.756, 3.992, 14.96], [4.264, 2.882, 6.172], [7.805, 0.562, 6.226], [8.265, 0.832, 7.771], [9.329, 1.99, 10.889], [5.538, 2.661, 9.838], [7.07, 4.875, 9.382], [6.435, 10.212, 6.222], [4.238, 3.925, 7.429], [1.998, 6.355, 11.818], [4.31, 6.599, 7.31], [1.646, 6.581, 10.227], [3.308, 7.849, 7.02], [1.546, 3.496, 11.129], [1.164, 7.696, 9.119], [9.984, 0.891, 9.922], [7.058, 3.302, 5.909], [9.159, 8.326, 10.481], [1.46, 3.201, 14.226], [5.545, 3.432, 5.292], [0.199, 7.421, 7.806], [7.667, 4.691, 11.997], [2.031, 4.144, 16.436], [4.478, 2.233, 17.871], [4.114, 3.76, 22.186], [0.232, 3.763, 23.661], [8.38, 0.138, 18.194], [8.601, 7.347, 17.963], [5.529, 5.515, 21.704], [3.0, 5.51, 21.898], [2.674, 0.259, 23.709], [5.071, 7.645, 14.897], [6.777, 2.009, 23.287], [5.579, 5.396, 19.546], [8.251, 5.51, 21.899], [6.778, 9.008, 23.287], [1.526, 7.253, 13.018], [2.188, 8.492, 18.817], [0.014, 1.199, 15.163], [7.923, 7.258, 23.711], [5.483, 3.763, 23.659], [5.526, 2.013, 21.701], [5.479, 2.022, 19.621], [1.529, 9.008, 23.288], [7.066, 0.359, 16.721], [4.223, 3.77, 20.061], [1.528, 5.509, 23.289], [4.115, 7.26, 22.188], [9.537, 2.013, 17.975], [1.557, 3.638, 19.721], [1.528, 2.009, 23.287], [0.232, 0.263, 23.66], [4.553, 0.302, 15.68], [9.365, 3.76, 22.187], [9.364, 7.262, 22.187], [0.232, 7.264, 23.663], [0.278, 2.014, 21.703], [1.583, 0.33, 19.609], [4.448, 5.321, 17.911], [2.97, 3.861, 18.266], [0.391, 5.405, 19.579], [3.001, 9.009, 21.899], [7.535, 8.749, 19.004], [10.147, 2.419, 13.768], [7.924, 0.259, 23.709], [6.85, 0.604, 19.427], [3.132, 7.647, 14.339], [7.287, 5.975, 18.714], [2.673, 7.257, 23.711], [3.0, 2.012, 21.898], [4.109, 3.075, 15.049], [8.25, 9.01, 21.899], [6.089, 9.047, 15.82], [2.674, 3.759, 23.712], [4.717, 7.285, 19.946], [9.364, 0.261, 22.186], [9.927, 7.257, 19.949], [0.508, 9.125, 19.609], [2.614, 8.082, 16.184], [4.113, 0.261, 22.186], [5.482, 0.264, 23.66], [0.279, 5.514, 21.704], [8.25, 2.011, 21.897], [5.482, 7.263, 23.662], [5.666, 9.141, 19.565], [0.278, 9.013, 21.703], [4.371, 0.219, 19.996], [9.559, 0.28, 20.048], [6.779, 5.509, 23.288], [5.529, 9.013, 21.704], [6.725, 3.61, 19.643], [9.572, 3.786, 20.061], [7.924, 3.759, 23.711], [0.433, 1.936, 19.557], [9.708, 5.476, 17.918], [3.38, 9.42, 13.462], [5.669, 1.951, 16.121], [7.094, 5.193, 14.915], [5.617, 4.576, 13.371], [4.909, 8.875, 17.705], [6.413, 10.0, 14.013], [0.406, 2.671, 16.46], [6.826, 2.657, 14.529], [9.847, 9.149, 17.928], [2.958, 10.442, 17.54], [4.567, 0.359, 13.629], [1.714, 2.038, 17.776], [3.671, 6.453, 11.92], [3.33, 7.18, 17.831], [8.265, 4.059, 18.485], [3.266, 5.412, 14.384], [9.301, 3.608, 15.146], [7.589, 10.221, 12.469], [2.06, 5.779, 18.606]]}, "structure_after_r2SCAN": {"cell_angstrom": [10.5, 10.5, 29.0], "elements": "O Si Si O O Si Si O O Si O O Si O O O O O Si O O O O O O O O O Si O O Si O O O Si Si O O O Si O O O Si O O Si O O Si Si Si O Si O O O O Si O O Si Si Si O Si Si O O O O O O Hf O Hf Hf O O O O Hf Hf O Hf O O O O O O Hf Hf O O Hf Hf O O Hf O O Hf Hf O O O O Hf Hf O O Hf O O Hf O O O O O Hf O O Hf O Hf O Hf O O O O Hf O O O Hf O O O O Hf O O Sc O La O O Sc O O La Sc O O Sc Sc O O Sc O", "tags": "01110100000101101000111101010101000000001111011110100011100101011101100111221122212122111222121122112212222111121121112212121211122222121122112111111111111111111111", "positions_angstrom": [[0.079, 10.281, 7.64], [7.496, 3.906, 15.386], [7.495, 5.667, 10.774], [0.77, 3.804, 9.763], [1.404, 2.57, 7.436], [6.876, 3.29, 9.127], [5.028, 10.358, 7.004], [2.867, 2.865, 5.326], [10.083, 4.404, 7.66], [9.795, 4.608, 6.048], [2.537, 8.238, 8.408], [8.165, 2.645, 9.961], [1.362, 2.436, 5.815], [8.821, 8.922, 11.944], [3.948, 0.516, 10.56], [9.0, 10.304, 5.481], [8.641, 6.782, 10.401], [5.268, 10.115, 8.583], [1.043, 3.939, 8.236], [8.203, 4.44, 5.697], [8.543, 9.266, 9.276], [6.106, 6.496, 11.168], [0.196, 2.617, 11.72], [0.247, 8.567, 10.13], [4.459, 1.349, 6.701], [8.702, 1.493, 12.364], [0.972, 0.906, 5.424], [4.462, 8.318, 10.257], [0.024, 10.211, 6.002], [1.624, 4.79, 12.04], [4.045, 9.175, 6.471], [4.381, 2.058, 10.877], [6.815, 3.069, 7.48], [0.403, 8.743, 5.481], [2.076, 5.134, 7.841], [9.358, 0.05, 8.692], [3.682, 5.298, 8.063], [0.218, 3.483, 5.288], [10.279, 6.094, 5.598], [7.656, 1.917, 5.361], [4.618, 6.765, 10.624], [7.492, 8.161, 16.474], [7.061, 3.566, 16.923], [2.926, 2.842, 10.81], [0.621, 7.326, 6.221], [4.177, 5.581, 9.58], [4.86, 2.163, 12.408], [5.013, 9.845, 10.138], [6.275, 10.105, 11.081], [2.228, 7.192, 6.011], [2.609, 4.137, 14.995], [4.264, 2.882, 6.172], [7.805, 0.562, 6.226], [8.265, 0.832, 7.771], [9.286, 1.98, 10.908], [5.502, 2.683, 9.835], [7.082, 4.876, 9.382], [6.435, 10.212, 6.222], [4.238, 3.925, 7.429], [2.005, 6.363, 11.808], [4.31, 6.599, 7.31], [1.661, 6.582, 10.215], [3.308, 7.849, 7.02], [1.504, 3.496, 11.134], [1.16, 7.7, 9.121], [9.96, 0.889, 9.944], [7.058, 3.302, 5.909], [9.154, 8.336, 10.498], [1.277, 3.373, 14.297], [5.545, 3.432, 5.292], [0.199, 7.421, 7.806], [7.654, 4.665, 11.997], [1.913, 4.3, 16.484], [4.267, 2.416, 17.938], [3.906, 3.958, 22.274], [0.024, 3.961, 23.749], [8.167, 0.335, 18.274], [8.393, 7.542, 18.056], [5.321, 5.713, 21.792], [2.792, 5.708, 21.986], [2.466, 0.457, 23.797], [4.866, 7.79, 15.046], [6.57, 2.207, 23.375], [5.368, 5.598, 19.626], [8.043, 5.709, 21.987], [6.57, 9.207, 23.375], [1.496, 7.307, 12.956], [1.962, 8.698, 18.874], [-0.126, 1.358, 15.212], [7.715, 7.457, 23.799], [5.275, 3.961, 23.747], [5.319, 2.211, 21.789], [5.256, 2.218, 19.704], [1.321, 9.206, 23.376], [6.873, 0.542, 16.794], [4.0, 3.96, 20.146], [1.32, 5.707, 23.377], [3.907, 7.458, 22.276], [9.313, 2.208, 18.037], [1.334, 3.837, 19.817], [1.32, 2.207, 23.375], [0.025, 0.461, 23.748], [4.403, 0.447, 15.733], [9.158, 3.958, 22.275], [9.157, 7.46, 22.275], [0.024, 7.463, 23.751], [0.07, 2.212, 21.791], [1.354, 0.53, 19.7], [4.238, 5.516, 18.006], [2.751, 4.061, 18.366], [0.165, 5.594, 19.663], [2.793, 9.207, 21.987], [7.322, 8.945, 19.1], [10.004, 2.533, 13.788], [7.716, 0.457, 23.798], [6.616, 0.801, 19.486], [2.976, 7.768, 14.405], [7.077, 6.17, 18.805], [2.465, 7.455, 23.799], [2.792, 2.21, 21.986], [3.935, 3.18, 15.036], [8.042, 9.209, 21.987], [5.893, 9.215, 15.9], [2.466, 3.957, 23.8], [4.505, 7.481, 20.046], [9.156, 0.459, 22.274], [9.715, 7.455, 20.04], [0.288, 9.324, 19.692], [2.38, 8.212, 16.229], [3.906, 0.459, 22.274], [5.274, 0.462, 23.748], [0.071, 5.713, 21.792], [8.042, 2.209, 21.985], [5.274, 7.461, 23.75], [5.453, 9.339, 19.652], [0.071, 9.211, 21.791], [4.151, 0.417, 20.078], [9.337, 0.48, 20.133], [6.571, 5.707, 23.376], [5.321, 9.211, 21.792], [6.499, 3.798, 19.684], [9.345, 3.984, 20.14], [7.716, 3.957, 23.799], [0.204, 2.14, 19.627], [9.499, 5.667, 17.996], [3.264, 9.525, 13.495], [5.473, 2.128, 16.184], [6.916, 5.287, 14.859], [5.499, 4.611, 13.305], [4.691, 9.072, 17.8], [6.272, 10.062, 14.05], [0.222, 2.873, 16.486], [6.672, 2.74, 14.58], [9.631, 9.348, 18.011], [2.773, 10.652, 17.65], [4.449, 0.464, 13.68], [1.481, 2.246, 17.869], [3.678, 6.431, 11.915], [3.101, 7.369, 17.889], [8.049, 4.248, 18.539], [3.127, 5.55, 14.422], [9.129, 3.722, 15.17], [7.525, 10.212, 12.529], [1.829, 5.963, 18.671]]}, "run_times": ["melt and quench of 2 cells with the learned potential PET-MAD, 64 runs (164 atoms): 1,986 to 5,424 s each on 4 vCPUs (AMD EPYC, Intel Xeon).", "r²SCAN relaxation, 128 runs (164 atoms): 110 to 802 s each on 16 vCPUs (AMD EPYC, Intel Xeon).", "HSE06 single point, 4 runs (164 atoms): 373 to 626 s each on 16 vCPUs (AMD EPYC, Intel Xeon)."]}